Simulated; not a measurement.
{"formula": "Na3GaS3", "space_group": "P2_1/c", "property": "band gap", "method": {"name": "HSE06, without phonons or spin–orbit coupling, but for the values that name the coupling", "program": "dft", "known_error": "In our tests on 150 semiconductors to which it gave 1 to 4 eV, HSE06 missed the measured gap by 0.3 eV on average, and was up to about 1 eV too narrow in ionic ones."}, "notes": ["HSE06's band edges were sought on its k-mesh, at points where the ground state's bands lie at or near their edges, and where its own levels pointed to a narrower gap. So a place that symmetry doesn't fix is usually taken from those bands, and is only rough.", "Coordinates of k are in the reciprocal axes of the conventional cell."], "values": {"band_gap_eV": 3.98, "gap_type": "indirect", "valence_top_at": "near k = (0.38, 0.03, −0.3)", "conduction_bottom_at": "Γ", "least_direct_gap_eV": 4.04, "least_direct_gap_at": "Γ", "band_gap_with_spin_orbit_eV": 3.98}, "structure": {"cell": {"a": 7.17, "b": 6.903, "c": 14.47, "beta": 118.94}, "sites": [["Na", "4e", 0.0672, 0.0365, 0.29], ["Na", "4e", 0.2722, 0.5044, 0.6104], ["Na", "4e", 0.3076, 0.0043, 0.6012], ["Ga", "4e", 0.332, 0.6416, 0.4168], ["S", "4e", 0.0491, 0.7447, 0.9258], ["S", "4e", 0.3431, 0.7417, 0.2725], ["S", "4e", 0.3538, 0.1969, 0.9302]], "relaxed_in": "r²SCAN", "starting_structure": "a calculated one from the Materials Project"}, "ground_state": {"method": "r²SCAN", "program": "dft", "energy_above_hull_meV_per_atom": 0, "band_gap_eV": 3.5, "magnetic_order": "none"}, "notes_on_the_results": {"notes": ["Spin–orbit coupling doesn't change the gap in r²SCAN on this structure, and so is taken not to change HSE06's."]}, "run_times": {"this_property": ["HSE06 single point with band energies (28 atoms, 8 k-points, bands at 6 k-points): 49 s on 16 vCPUs (AMD EPYC).", "r²SCAN+SOC single point with band energies (28 atoms, 18 k-points, with a search for the band edges over many further k-points): 31 s on 16 vCPUs (AMD EPYC).", "Together these used 21 vCPU-minutes.", "Of these, the runs added for a study of the band edges with spin–orbit coupling (methods run: r²SCAN+SOC) used 8.3 vCPU-minutes.", "A calculation may also rest on runs that weren't added for it."]}}